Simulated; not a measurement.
{"formula": "Pb2ZrTiO6", "space_group": "P4mm", "property": "electronic permittivity and Born charges", "method": {"name": "HSE06 perturbation theory, with the ions held, on the structure from r²SCAN", "program": "dft", "known_error": "In our tests of HSE06 on 19 crystals without moments, the electronic permittivity was typically 2% from the measured one, and at worst 35% too low."}, "notes": ["The indices and the reflectance, at normal incidence, hold well below the gap and above the vibrations, and the polarisability is by Clausius and Mossotti's relation. A single permittivity is a mean over directions, and the single index and the reflectance follow from the mean electronic permittivity. The principal indices are listed lowest first, and the birefringence is their spread.", "Tensors have x along a and y in the plane of a and b, and a Born tensor is that of the atom at its site's listed position, with a row for each direction of the field. An element's sites are numbered in the structure's order.", "The structure's stability wasn't tested in HSE06.", "The values leave out spin–orbit coupling.", "The remaining notes are on the crystal's structure and ground state.", "The gap in r²SCAN is typically 20 to 30% too narrow, by our tests."], "structure": {"cell": {"a": 3.999, "c": 8.565}, "sites": [["Pb", "1a", 0, 0, 0], ["Pb", "1a", 0, 0, 0.4698], ["Zr", "1b", 0.5, 0.5, 0.711], ["Ti", "1b", 0.5, 0.5, 0.2056], ["O", "1b", 0.5, 0.5, 0.4109], ["O", "1b", 0.5, 0.5, 0.9393], ["O", "2c", 0.5, 0, 0.1733], ["O", "2c", 0.5, 0, 0.6519]], "relaxed_in": "r²SCAN", "starting_structure": "a calculated one from the Materials Project"}, "values": {"electronic_permittivity": 5.5, "refractive_index": 2.35, "principal_refractive_indices": [2.315, 2.361, 2.361], "birefringence": 0.046, "reflectance_below_the_gap": 0.162, "electronic_polarisability_Å3_per_formula_unit": 19.6, "electronic_permittivity_tensor": [[5.58, 0, 0], [0, 5.58, 0], [0, 0, 5.36]], "born_charges_e": [{"site": "Pb1", "mean": 3.45, "tensor": [[3.82, 0, 0], [0, 3.82, 0], [0, 0, 2.71]]}, {"site": "Pb2", "mean": 3.56, "tensor": [[3.68, 0, 0], [0, 3.68, 0], [0, 0, 3.32]]}, {"site": "Zr", "mean": 5.53, "tensor": [[5.38, 0, 0], [0, 5.38, 0], [0, 0, 5.84]]}, {"site": "Ti", "mean": 5.5, "tensor": [[5.67, 0, 0], [0, 5.67, 0], [0, 0, 5.17]]}, {"site": "O1", "mean": -2.72, "tensor": [[-1.99, 0, 0], [0, -1.99, 0], [0, 0, -4.18]]}, {"site": "O2", "mean": -3.0, "tensor": [[-2.31, 0, 0], [0, -2.31, 0], [0, 0, -4.37]]}, {"site": "O3", "mean": -3.14, "tensor": [[-2.81, 0, 0], [0, -4.69, 0], [0, 0, -1.92]]}, {"site": "O4", "mean": -3.02, "tensor": [[-2.54, 0, 0], [0, -4.2, 0], [0, 0, -2.33]]}]}, "measured": ["Measured on PbZr0.5Ti0.5O3 (perovskite, P4mm): electronic permittivity 5.64 (film, spectroscopic ellipsometry).", "Measured on PbZr0.5Ti0.5O3 (alloy, P4mm): refractive index 2.54 (film, ellipsometry at 633 nm)."], "ground_state": {"method": "r²SCAN", "program": "dft", "energy_above_hull_meV_per_atom": 37, "magnetic_order": "none"}, "notes_on_the_results": {"notes": ["The remaining notes are on the crystal's structure and ground state.", "Another structure of this formula, one from the Materials Project in space group P4mm too but with its atoms arranged differently, lies 16 meV per atom below the crystal."]}, "run_times": {"this_property": ["HSE06 single point (10 atoms, 32 k-points): 13 s on 16 vCPUs (AMD EPYC).", "HSE06 DFPT permittivity and Born charges with their ground state (10 atoms, 32 k-points, 256-point k-mesh for the field's response in a reduced basis, 600-point k-mesh for the sum of the electric susceptibility, 18-point k-mesh for the exact exchange in that response): 8.3 min on 32 vCPUs (AMD EPYC).", "Together these used 4.5 vCPU-hours."]}}